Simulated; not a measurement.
{"formula": "Os", "space_group": "P6_3/mmc", "property": "relaxed structure and ground state", "method": {"name": "r²SCAN+D3", "program": "dft", "in_general": "The crystal is relaxed with density functional theory in a plane-wave PAW code, using r²SCAN+D3, with spin. That is r²SCAN, a meta-GGA functional, with the D3(BJ) correction for dispersion forces. DFT starts from a learned potential's guess (PET-MAD or PET-OMat) where that lies near the starting structure, and from the starting structure too where the guess goes far. A few collinear magnetic orders are tried wherever a moment survives, and the relaxation keeps the starting symmetry unless such an order lowers it. All this is at 0 K, for perfectly ordered crystals, without zero-point energy, spin–orbit coupling or a Hubbard U. D3 adds an attraction between pairs of atoms, whose strength goes by their elements and their numbers of neighbours. It is used with Becke–Johnson damping and without its three-body term. D4 has one, but its pair terms differ too, since they depend on charges and have other fitted numbers. In the binding between layers, chains or molecules, that difference outweighed the triples in about half of 38 crystals that we compared. For some elements the pairs' strength can change abruptly with the number of neighbours, which put steps of up to 75 meV per atom in the energies of their measured crystals as we scaled the cells. Such steps turned up with Cr, Mn, Fe, Co, Ni, Ge, Mo, Tc, Ru, Pd, In, Sn, W, Re, Tl and Pb, though seldom with some of them."}, "structure": {"cell": {"a": 2.73, "c": 4.307}, "sites": [["Os", "2c", "1/3", "2/3", 0.25]], "relaxed_in": "r²SCAN+D3", "starting_structure": "a measured one from the Crystallography Open Database", "before_relaxation": {"space_group": "P6_3/mmc", "cell": {"a": 2.734, "c": 4.32}, "sites": [["Os", "2c", "1/3", "2/3", 0.25]]}}, "values": {"volume_Å3_per_atom": 13.9, "density_g_per_cm3": 22.73, "formation_energy_eV_per_atom": 0.0, "band_gap_eV": 0.0, "magnetic_order": "none"}, "measured": ["Measured at an unlisted temperature: a = 2.734 Å and c = 4.320 Å (Zapiski Vserossijskogo Mineralogicheskogo Obshchestva 127, 41, 1998; COD 9017843). The relaxed volume is 0.6% smaller."], "notes_on_the_results": {"notes": ["Relaxed Os: space group P6_3/mmc, 2 atoms in the primitive cell, 13.90 Å³ per atom, 22.73 g/cm³", "Neighbours: Os has 12 Os (6 at 2.67 and 6 at 2.73 Å) [anticuboctahedron].", "Formation energy: 0.000 eV per atom, from hcp Os (space group P6_3/mmc).", "Magnetism: no moments. No lower state came from starting with parallel spins.", "Band gap (r²SCAN+D3): none, so it is a metal. The density of states at the Fermi level, averaged over about 0.1 eV, is 0.57 per eV per atom."]}, "run_times": {"this_calculation": ["r²SCAN+D3 single point, 3 runs (2 atoms): from 3 s (2,250 k-points, light settings) to 15 s (2,250 k-points, spin-polarised, light settings) on 4 vCPUs (Intel Xeon), summing to 24 s.", "r²SCAN+D3 relaxation, 2 runs (2 atoms): 24 s (3,888 k-points, 5 steps) and 38 s (9,216 k-points, 4 steps) on 4 vCPUs (Intel Xeon).", "r²SCAN+D3 single point with band energies (2 atoms, 1,764 k-points, bands at 502 k-points): 11 s on 4 vCPUs (Intel Xeon).", "s-dftd3, D3 dispersion energies at several volumes (2 atoms): 1 s on 4 vCPUs (AMD EPYC).", "Together these used 6.5 vCPU-minutes."]}}